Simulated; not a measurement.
{"formula": "CaCu2S2", "space_group": "P-3m1", "property": "refractive index and optical absorption", "method": {"name": "r²SCAN by independent particles, moved to HSE06's gap, without excitons, local fields, phonons or spin–orbit coupling", "program": "dft", "known_error": "In our tests on 54 crystals with direct gaps over 1.2 eV, it missed the refractive index measured below the gap by 3% on average, while Abbe numbers were about a quarter too high, and absorption near the edge was often only half the measured."}, "notes": ["The onsets share the error of HSE06's gap. In our tests on 80 compounds of Cu or Ag, HSE06 missed the measured gap by 0.35 eV on average, and was usually too narrow.", "The remaining notes are on the crystal's structure and ground state.", "r²SCAN puts Cu's and Ag's filled d levels too high, so such a compound's gap is typically 0.6 to 1.1 eV too narrow, and can close."], "caution": "The crystal's structure or ground state is in some doubt; see the notes after the results.", "values": {"refractive_index_at_long_wavelengths": 2.61, "electronic_permittivity": 6.8, "refractive_index_at_589_nm": 2.81, "refractive_index_at_589_nm_by_polarisation": {"across c": 2.79, "along c": 2.86}, "birefringence_at_long_wavelengths": 0.053, "birefringence_at_589_nm": 0.071, "abbe_number": null, "onset_of_direct_absorption_at_1_per_μm_eV": 2.52, "onset_above_band_gap_eV": 0.09, "onset_of_direct_absorption_at_10_per_μm_eV": 3.45, "direct_absorption_at_589_nm_per_μm": 0, "efficiency_of_an_ideal_solar_cell_0.5_μm_thick_by_direct_absorption_percent": 11.9}, "structure": {"cell": {"a": 3.894, "c": 6.505}, "sites": [["Ca", "1a", 0, 0, 0], ["Cu", "2d", "1/3", "2/3", 0.3743], ["S", "2d", "1/3", "2/3", 0.7412]], "relaxed_in": "r²SCAN", "starting_structure": "a measured one from the Crystallography Open Database"}, "ground_state": {"method": "r²SCAN", "program": "dft", "energy_above_hull_meV_per_atom": 17, "magnetic_order": "none"}, "notes_on_the_results": {"notes": ["Every transition is moved up by 0.80 eV, which makes the least direct gap 2.42 eV, as in HSE06. That is also its band gap.", "The transition across r²SCAN's least direct gap, at Γ, is allowed: its Kane energy 2|p|²/m is 2.4 eV, as a mean over polarisations (3.6 across c and 0.00 along c). That is summed over the 2 transitions within about 0.03 eV of the lowest. Another strong transition lies only 0.14 eV higher, and isn't counted.", "Some polarisation reaches 1 per μm at 2.47 eV, and at 2.57 eV all of them do, a spread of 0.11 eV. By axis, it is first reached at 2.47 eV across c and 2.57 eV along c.", "Up to 9 eV, the mean ε₂, smoothed, has peaks of 9.2 at 4.0 eV, 7.2 at 5.8 eV and 8.2 at 8.6 eV.", "The mean index rises by 0.2337 from 656 to 486 nm, for an Abbe number of 7.8, which doesn't count, since the crystal absorbs at or near those wavelengths.", "Sunlight (AM1.5G) offers 7.2 mA/cm² above the band gap of 2.42 eV, of which a film 500 nm thick on a mirror, with no reflection at its front, absorbs 6.1. With only the radiative loss of a perfect absorber with that gap, a film's efficiency would be 11.9%.", "The remaining notes are on the crystal's structure and ground state.", "Only estimates put some other structures of this formula higher, so one may still be lower. They rest partly on a stored DFT result in the DFT code's r²SCAN+rVV10, shifted by a fit to the scale of the DFT code's r²SCAN, and partly on a structure that a learned potential relaxed, and DFT didn't."]}, "run_times": {"this_property": ["HSE06 single point with band energies (5 atoms, 144 k-points, bands at 2 k-points): 20 s on 16 vCPUs (Intel Xeon).", "r²SCAN single point with independent-particle optics, 2 runs (5 atoms, 243 k-points): 4 s (1 k-point for the optics, 14 empty bands) and 2.5 min (23 empty bands) on 4 vCPUs (AMD EPYC).", "Together these used 16 vCPU-minutes."]}}